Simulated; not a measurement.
{"formula": "Cs2Rb2Sb2O5", "space_group": "Cm", "property": "spin–orbit splittings at the band edges", "method": {"name": "r²SCAN with spin–orbit coupling", "program": "dft", "known_error": "In our tests on 11 semiconductors with no atom heavier than tellurium, r²SCAN's split-off energies were typically 5% under the measured ones (in Carrier and Wei, arXiv:cond-mat/0403409), while its gaps are usually too narrow, and its spin splittings have had only one test against measurement (Sakano et al., arXiv:1205.3005)."}, "notes": ["The bands, and so the gap, were made self-consistent with spin–orbit coupling, with no atom moved.", "Coordinates of k are in the reciprocal axes of the conventional cell.", "The remaining notes are on the crystal's structure and ground state.", "The gap in r²SCAN+rVV10 is typically 20 to 30% too narrow, by our tests."], "values": {"r²SCAN_gap_without_the_coupling_eV": 3.2, "r²SCAN_gap_with_the_coupling_eV": 3.19, "valence_top_at": "Γ", "conduction_bottom_at": "near k = (0, 0.06, 0)", "valence_spin_splitting_meV": 0, "valence_spin_splitting_coefficient_α_eV_Å": "under 0.05", "conduction_spin_splitting_meV": 15, "conduction_spin_splitting_coefficient_α_eV_Å": 0.15}, "structure": {"cell": {"a": 10.288, "b": 6.754, "c": 7.919, "beta": 98.64}, "sites": [["Cs", "2a", 0, 0, 0], ["Cs", "2a", 0.3271, 0, 0.3535], ["Rb", "2a", -0.0003, 0, 0.5105], ["Rb", "2a", 0.6593, 0, 0.6508], ["Sb", "2a", 0.3585, 0, 0.8433], ["Sb", "2a", 0.6574, 0, 0.1919], ["O", "2a", 0.5468, 0, 0.9611], ["O", "4b", 0.0834, 0.2827, 0.2993], ["O", "4b", 0.3773, 0.2193, 0.6962]], "relaxed_in": "r²SCAN+rVV10", "starting_structure": "a calculated one from the Open Quantum Materials Database"}, "ground_state": {"method": "r²SCAN+rVV10", "program": "dft", "energy_above_hull_meV_per_atom": 14, "magnetic_order": "none"}, "notes_on_the_results": {"notes": ["Without the coupling, neither edge is a threefold level that lies clear of the other bands, so no split-off energy is given.", "Spins at the valence edge: the band's two branches lie within 1 meV of each other. Near Γ they have no splitting that is linear in k, or one with a coefficient under 0.05 eV Å. The fit gives about 0.025, which is too small to be resolved here.", "Spins at the conduction edge: the band's two branches lie 15 meV apart. The edge lies 0.052 Å⁻¹ from Γ, where time reversal makes them meet, and 1.9 meV lower than the band there. Near Γ they part by 2αk, with a linear coefficient α of 0.15 eV Å along [0 1 0], 0.07 roughly along [1 0 1], and next to nothing at right angles to both. The spins mix Rashba's pattern with Dresselhaus's. Their component along any one axis makes up at most 83% of their squared length, with each direction of k weighted by its splitting squared. Rashba's pattern makes up 72% of the spins' squared length, with the same weights."]}, "run_times": {"this_property": ["r²SCAN single point, 2 runs (11 atoms): 6 s (36 k-points) and 26 s (144 k-points) on 4 vCPUs.", "r²SCAN single point with band energies (11 atoms, 36 k-points, bands at 77 k-points): 17 s on 16 vCPUs (AMD EPYC).", "r²SCAN single point with band energies (11 atoms, 36 k-points, bands at 20 k-points): 10 s on 4 vCPUs (AMD EPYC).", "r²SCAN+SOC single point with band energies (11 atoms, 36 k-points, with a search for the band edges over many further k-points): 43 s on 16 vCPUs (Intel Xeon).", "Together these used 19 vCPU-minutes."]}}